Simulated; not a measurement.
{"series": "Responses to fields and strains: ZrO2 with n Al on cation sites, n Ga on cation sites and n anion vacancies, in a cell of 32 formula units, stress-free", "what_changes": "the number n", "about": "These values are gathered from the members' own records, and the series may have further members that aren't given here. A pair of members is compared in the methods that have both. The methods disagree on it if two put it in opposite orders, each by more than any stated margin, and it's otherwise too close to tell if one is within that margin. Signs are counted likewise. A percentage is null where the mean size is within the margin. Agreement between methods doesn't show that they're right.", "quantities": [{"quantity": "the polar phase's mean static permittivity", "methods_and_checks": ["DFT, for one domain at 0 K, from structures that the learned potential PET-MAD proposed. Each functional has its own relaxations. Against measurements, the static permittivity of stress-free cells in r²SCAN+rVV10 had errors of −31 to +145% (8 values) in HfO2 and its alloys and −11 to +27% (6 values) in ZrO2 and its alloys."], "members": [{"member": "n = 0 (Zr32O64)", "r²SCAN+rVV10": 25.0, "r²SCAN": 25.8, "PBEsol": 26.4, "LDA": 24.5, "HSE06": 24.8}, {"member": "n = 1 (Zr30AlGaO63)", "r²SCAN+rVV10": 28.6, "r²SCAN": 29.0, "PBEsol": 30.0, "LDA": 28.8, "HSE06": 27.4}, {"member": "n = 2 (Zr28Al2Ga2O62)", "note": "In every method the polar cell lies 31 to 33% of the way from the pure phase to the tetragonal phase, so its piezoelectric constants can be far from an undistorted one's.", "r²SCAN+rVV10": 27.7, "r²SCAN": 27.7, "PBEsol": 29.4, "LDA": 31.7, "HSE06": 26.8}], "agreement": {"margin": 0.3, "all methods": {"on_each_member's_sign": {"agree": 3, "disagree": 0}, "on_each_pair's_order": {"agree": 2, "disagree": 1}}, "r²SCAN against r²SCAN+rVV10": {"on_each_member's_sign": {"agree": 3, "disagree": 0}, "on_each_pair's_order": {"agree": 3, "disagree": 0}, "mean_difference": 0.4, "mean_absolute_difference_as_percent_of_the_mean_size": 1.5, "mean_absolute_difference_in_changes_between_members_as_percent_of_their_mean_size": 22.2}, "PBEsol against r²SCAN+rVV10": {"on_each_member's_sign": {"agree": 3, "disagree": 0}, "on_each_pair's_order": {"agree": 3, "disagree": 0}, "mean_difference": 1.5, "mean_absolute_difference_as_percent_of_the_mean_size": 5.5, "mean_absolute_difference_in_changes_between_members_as_percent_of_their_mean_size": 8.3}, "LDA against r²SCAN+rVV10": {"on_each_member's_sign": {"agree": 3, "disagree": 0}, "on_each_pair's_order": {"agree": 2, "disagree": 1}, "mean_absolute_difference_as_percent_of_the_mean_size": 5.8, "mean_absolute_difference_in_changes_between_members_as_percent_of_their_mean_size": 125.0}, "HSE06 against r²SCAN+rVV10": {"on_each_member's_sign": {"agree": 3, "disagree": 0}, "on_each_pair's_order": {"agree": 3, "disagree": 0}, "mean_difference": -0.767, "mean_absolute_difference_as_percent_of_the_mean_size": 2.8, "mean_absolute_difference_in_changes_between_members_as_percent_of_their_mean_size": 27.8}}}, {"quantity": "the polar phase's e33, in C/m²", "methods_and_checks": ["DFT, for one domain at 0 K, from structures that the learned potential PET-MAD proposed. Each functional has its own relaxations. Signs are for an axis along the polarisation, as counted from the fluorite structure. This quantity wasn't checked against measurements in HfO2 or ZrO2."], "members": [{"member": "n = 0 (Zr32O64)", "r²SCAN+rVV10": -1.66, "r²SCAN": -1.48, "PBEsol": -1.56, "LDA": -1.78, "HSE06": -1.41}, {"member": "n = 1 (Zr30AlGaO63)", "r²SCAN+rVV10": -1.51, "r²SCAN": -1.18, "PBEsol": -1.58, "LDA": -1.79, "HSE06": -1.07}, {"member": "n = 2 (Zr28Al2Ga2O62)", "note": "In every method the polar cell lies 31 to 33% of the way from the pure phase to the tetragonal phase, so its piezoelectric constants can be far from an undistorted one's.", "r²SCAN": -1.12, "PBEsol": -1.26, "LDA": -1.62, "HSE06": -1.15}]}, {"quantity": "the polar phase's d33 with its plane clamped, in pm/V", "methods_and_checks": ["DFT, for one domain at 0 K, from structures that the learned potential PET-MAD proposed. Each functional has its own relaxations. Signs are for an axis along the polarisation, as counted from the fluorite structure. This quantity wasn't checked against measurements in HfO2 or ZrO2."], "members": [{"member": "n = 0 (Zr32O64)", "r²SCAN+rVV10": -4.43, "r²SCAN": -3.9, "PBEsol": -4.29, "LDA": -4.76, "HSE06": -3.56}, {"member": "n = 1 (Zr30AlGaO63)", "r²SCAN+rVV10": -4.47, "r²SCAN": -3.27, "PBEsol": -5.41, "LDA": -5.89, "HSE06": -2.85}, {"member": "n = 2 (Zr28Al2Ga2O62)", "note": "In every method the polar cell lies 31 to 33% of the way from the pure phase to the tetragonal phase, so its piezoelectric constants can be far from an undistorted one's.", "r²SCAN": -3.09, "PBEsol": -3.49, "LDA": -4.23, "HSE06": -3.22}]}, {"quantity": "the tetragonal phase's mean static permittivity", "methods_and_checks": ["DFT, for one domain at 0 K, from structures that the learned potential PET-MAD proposed. Each functional has its own relaxations. Against measurements, the static permittivity of stress-free cells in r²SCAN+rVV10 had errors of −31 to +145% (8 values) in HfO2 and its alloys and −11 to +27% (6 values) in ZrO2 and its alloys."], "members": [{"member": "n = 0 (Zr32O64)", "r²SCAN+rVV10": 48.7, "r²SCAN": 56.8, "PBEsol": 51.5, "LDA": 40.2, "HSE06": 52.3}, {"member": "n = 1 (Zr30AlGaO63)", "r²SCAN+rVV10": 41.6, "r²SCAN": 47.3, "PBEsol": 44.4, "LDA": 36.4, "HSE06": 45.5}, {"member": "n = 2 (Zr28Al2Ga2O62)", "note": "In every method the tetragonal cell has distorted with the cell's own period, and only 62 to 67% of the Hf and Zr that could have eight bonds keep them. That can halve its permittivity.", "r²SCAN+rVV10": 29.0, "r²SCAN": 29.9, "PBEsol": 30.7, "LDA": 28.6, "HSE06": 29.1}], "agreement": {"margin": 0.4, "all methods": {"on_each_member's_sign": {"agree": 3, "disagree": 0}, "on_each_pair's_order": {"agree": 3, "disagree": 0}}, "r²SCAN against r²SCAN+rVV10": {"on_each_member's_sign": {"agree": 3, "disagree": 0}, "on_each_pair's_order": {"agree": 3, "disagree": 0}, "mean_difference": 4.9, "mean_absolute_difference_as_percent_of_the_mean_size": 12.3, "mean_absolute_difference_in_changes_between_members_as_percent_of_their_mean_size": 36.5}, "PBEsol against r²SCAN+rVV10": {"on_each_member's_sign": {"agree": 3, "disagree": 0}, "on_each_pair's_order": {"agree": 3, "disagree": 0}, "mean_difference": 2.43, "mean_absolute_difference_as_percent_of_the_mean_size": 6.1, "mean_absolute_difference_in_changes_between_members_as_percent_of_their_mean_size": 5.6}, "LDA against r²SCAN+rVV10": {"on_each_member's_sign": {"agree": 3, "disagree": 0}, "on_each_pair's_order": {"agree": 3, "disagree": 0}, "mean_difference": -4.7, "mean_absolute_difference_as_percent_of_the_mean_size": 11.8, "mean_absolute_difference_in_changes_between_members_as_percent_of_their_mean_size": 41.1}, "HSE06 against r²SCAN+rVV10": {"on_each_member's_sign": {"agree": 3, "disagree": 0}, "on_each_pair's_order": {"agree": 3, "disagree": 0}, "mean_difference": 2.53, "mean_absolute_difference_as_percent_of_the_mean_size": 6.4, "mean_absolute_difference_in_changes_between_members_as_percent_of_their_mean_size": 19.3}}}, {"quantity": "the monoclinic phase's mean static permittivity", "methods_and_checks": ["DFT, for one domain at 0 K, from structures that the learned potential PET-MAD proposed. Each functional has its own relaxations. Against measurements, the static permittivity of stress-free cells in r²SCAN+rVV10 had errors of −31 to +145% (8 values) in HfO2 and its alloys and −11 to +27% (6 values) in ZrO2 and its alloys."], "members": [{"member": "n = 0 (Zr32O64)", "r²SCAN+rVV10": 19.8, "r²SCAN": 20.1, "PBEsol": 20.6, "LDA": 19.5, "HSE06": 19.2}, {"member": "n = 1 (Zr30AlGaO63)", "r²SCAN+rVV10": 19.3, "r²SCAN": 19.6, "PBEsol": 20.1, "LDA": 19.2, "HSE06": 18.8}, {"member": "n = 2 (Zr28Al2Ga2O62)", "r²SCAN+rVV10": 18.8, "r²SCAN": 19.2, "PBEsol": 19.6, "LDA": 18.5, "HSE06": 18.9}], "agreement": {"margin": 0.2, "all methods": {"on_each_member's_sign": {"agree": 3, "disagree": 0}, "on_each_pair's_order": {"agree": 2, "disagree": 0, "too_close_to_tell": 1}}, "r²SCAN against r²SCAN+rVV10": {"on_each_member's_sign": {"agree": 3, "disagree": 0}, "on_each_pair's_order": {"agree": 3, "disagree": 0}, "mean_difference": 0.333, "mean_absolute_difference_as_percent_of_the_mean_size": 1.7, "mean_absolute_difference_in_changes_between_members_as_percent_of_their_mean_size": 10.0}, "PBEsol against r²SCAN+rVV10": {"on_each_member's_sign": {"agree": 3, "disagree": 0}, "on_each_pair's_order": {"agree": 3, "disagree": 0}, "mean_difference": 0.8, "mean_absolute_difference_as_percent_of_the_mean_size": 4.1, "mean_absolute_difference_in_changes_between_members_as_percent_of_their_mean_size": 0.0}, "LDA against r²SCAN+rVV10": {"on_each_member's_sign": {"agree": 3, "disagree": 0}, "on_each_pair's_order": {"agree": 3, "disagree": 0}, "mean_difference": -0.233, "mean_absolute_difference_as_percent_of_the_mean_size": 1.2, "mean_absolute_difference_in_changes_between_members_as_percent_of_their_mean_size": 20.0}, "HSE06 against r²SCAN+rVV10": {"on_each_member's_sign": {"agree": 3, "disagree": 0}, "on_each_pair's_order": {"agree": 2, "disagree": 0, "too_close_to_tell": 1}, "mean_difference": -0.333, "mean_absolute_difference_as_percent_of_the_mean_size": 2.1, "mean_absolute_difference_in_changes_between_members_as_percent_of_their_mean_size": 70.0}}}]}